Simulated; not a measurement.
{"property": "hyperfine couplings of a paramagnetic defect, as ESR and ENDOR would see them", "host": "α-Al₂O₃", "formula": "Al2O3", "defect": "Cl on a site of O next to Cl on a site of O", "symbol": "Cl_O–Cl_O", "charge": 1, "spin_S": "1/2", "method": "Every coupling is calculated by DFT, and not measured, in the plane-wave PAW program VASP 6.6.1 (a patched build), with the tensors as in Szász, Hornos, Marsman and Gali (Phys. Rev. B 88, 075202). Each is under its method's name: the screened hybrid HSE06; DD-PBE0, an unscreened hybrid with a share of 1/ε∞ = 0.322 of exact exchange (with ε∞ from r²SCAN in our DFT code); the meta-GGA r²SCAN; or the GGA PBEsol. With less exact exchange a trapped carrier tends to spread further. The cell has 190 sites, on r²SCAN's lattice from our DFT code, with the Γ point alone, a cutoff of 400 eV and the PAW files Al_GW, Cl_GW and O. The starting structure and the spin came from an earlier search over sites, shapes and spins, in r²SCAN and HSE06 in our DFT code. HSE06 relaxed it at that spin, aiming at forces under 0.05 eV/Å. Each method was then made self-consistent at that one structure and spin, from HSE06's orbitals. The contact term includes VASP's perturbative term for the core's polarisation at O, which VASP finds with a GGA's potential in every method. It leaves out the frozen core's polarisation at Al and Cl. The calculation is scalar-relativistic, with no spin–orbit coupling, and so has no g shift and no orbital term. It has no vibrations either. Nuclear spins, moments and abundances are from EasySpin's table, after Stone (IAEA INDC(NDS)-0658 and 0650).", "lab_check": "For nuclei other than transition-metal guests' own, the method passed its check against 73 measured couplings of 45 centres: HSE06's median error in a coupling's size was 7%, with 65 within 30%. DD-PBE0's was 7%, r²SCAN's 10% and PBEsol's 19%. HSE06's median error in 16 measured quadrupole couplings' sizes was 8%, and 58 of 71 centres had the point group of their source's model. Signs weren't checked, and many of the measured values were read from abstracts or from others' tables. Another 8 measured centres have no finished calculation.", "known_error": "In tests in HSE06 on a few centres, the largest coupling of the atom with the most spin changed by up to 7% in a cell twice as large (5 centres, in SiC, AlN, Si₃N₄ and HfO₂), by up to 3% with a higher cutoff and finer grids (9 centres), and by under 1% when relaxed further (10). In the first two of those tests, weaker couplings changed by up to 11% and 6%. All of those were at the Γ point. For five more centres in smaller cells of InGaZnO₄, In₂O₃ and ZnO, three of them at a mean-value point, the higher cutoff and finer grids changed none by over 4%. In narrower gaps the spin reaches further, and the errors are larger: for Se⁺ in Si, in PBEsol, 512 sites on a mesh changed the nearest Si's coupling by about 20%, and a weaker one by over a factor of two. Each PAW file was tested on a few small radicals or free ions, against all-electron X2C in PySCF in the same functional, with the coupling's operator by our own code. Each isotope below has VASP's error in a for the worst test with s-like spin, and for the worst with pure p or d spin, whose a comes from polarisation alone, where there was such a test. Those errors are percentages of the all-electron HSE06 value, and a positive one lies on the side away from zero. With p or d spin, much of r²SCAN's and PBEsol's difference from HSE06 in a is this error in the core's treatment, so b and the atoms' spins compare the functionals more fairly. The field gradients weren't tested in that way. Quadrupole couplings of B, Zn, Ga, Ge and In may be somewhat off. Searching 61 defects again, with three times the random moves, found a lower state at 7 of their 183 stable charges (4%).", "definitions": "Couplings are for H = S·A·I, with the state's whole spin S, and include the sign of the isotope's magnetic moment. The isotropic part a is the contact term. The axial part b is half of the dipolar principal value of largest size, so an axial tensor has a + 2b along its axis and a − b across it. At g = 2, 28.0 MHz splits a line by 1 mT. Vzz is the electric field gradient's principal value of largest size, and η is |Vxx − Vyy|/|Vzz|. In the methods other than HSE06, b and Vzz are from the principal values whose axes lie nearest to HSE06's. An atom's spin is the net spin, in electrons, of all the space that is nearer to it than to any other atom, so a vacancy's is shared among its neighbours. The parts by angular momentum are those within its PAW sphere, which misses much of a diffuse orbital and can take in some of a neighbour's. Places are in Å from the defect's middle. They and the axes are in the Cartesian frame of the primitive cell below. A small v is a vacancy.", "notes": ["In the search this charge was never the lowest, at any Fermi level in the gap, so it would be seen only out of equilibrium, as after light or irradiation.", "The quadrupole coupling of Al may be somewhat too small, through its PAW file."], "structure_in_HSE06": {"in_words": "One Al lies between the sites, with 3 O at 1.78 to 1.80 Å. One Cl lies on a 4-fold site of O, with 3 Al at 2.13 to 2.31 Å, 1 Cl at 2.66 Å and 4 O at 2.67 to 2.72 Å. One Cl lies on a 4-fold site of O, with 3 Al at 2.13 to 2.28 Å, 4 O at 2.64 to 2.75 Å and 1 Cl at 2.66 Å. A 6-fold site of Al is empty, 1.15 Å from the Al, 1.93 Å from the Cl and 1.97 Å from the Cl. A host's atom between the sites, with an empty site beside it, has sometimes just swung aside, with its bonds whole.", "atoms_as_element_x_y_z_spin": ["Al 0.35 -0.05 -1.48 0.38", "Cl -0.38 -1.30 0.90 0.00", "Cl -0.33 1.36 0.91 0.00", "O 1.32 1.42 -1.21 0.04", "O 1.16 -1.62 -1.26 0.04", "O -1.43 0.09 -1.27 0.04", "Al 0.48 -3.02 0.01 0.00", "Al 0.47 3.01 1.99 0.00", "Al -2.24 -1.40 1.96 0.00", "Al -2.28 1.39 0.01 0.00", "O 1.92 0.01 1.20 0.00", "Al 0.55 0.03 2.54 0.00"]}, "spin_on_all_atoms_by_element": {"HSE06": {"Al": 0.56, "Cl": 0.0, "O": 0.44}, "DD-PBE0": {"Al": 0.56, "Cl": 0.0, "O": 0.43}, "r²SCAN": {"Al": 0.56, "Cl": 0.0, "O": 0.44}, "PBEsol": {"Al": 0.53, "Cl": 0.0, "O": 0.46}}, "isotopes": {"²⁷Al": {"I": "5/2", "γ/2π_MHz/T": 11.103, "Q_barn": 0.1466, "natural_abundance_percent": 100.0, "tests_on_radicals": {"with s-like spin": {"all_electron_a_in_HSE06_MHz": 640, "VASP's_error_percent": {"HSE06": -1, "r²SCAN": -5, "PBEsol": 0}}, "with pure p spin": {"all_electron_a_in_HSE06_MHz": -118, "VASP's_error_percent": {"HSE06": 4, "r²SCAN": 11, "PBEsol": -4}}, "VASP's_error_in_b_in_HSE06_percent": 0}}, "³⁵Cl": {"I": "3/2", "γ/2π_MHz/T": 4.177, "Q_barn": -0.0817, "natural_abundance_percent": 75.78, "tests_on_radicals": {"with s-like spin": {"all_electron_a_in_HSE06_MHz": 75.1, "VASP's_error_percent": {"HSE06": 2, "r²SCAN": -10, "PBEsol": 9}}, "with pure p spin": {"all_electron_a_in_HSE06_MHz": -17.0, "VASP's_error_percent": {"HSE06": -28, "r²SCAN": 82, "PBEsol": -97}}, "VASP's_error_in_b_in_HSE06_percent": 0}}, "¹⁷O": {"I": "5/2", "γ/2π_MHz/T": -5.774, "Q_barn": -0.0256, "natural_abundance_percent": 0.038, "tests_on_radicals": {"with s-like spin": {"all_electron_a_in_HSE06_MHz": -275, "VASP's_error_percent": {"HSE06": 3, "r²SCAN": 15, "PBEsol": 6}}, "with pure p spin": {"all_electron_a_in_HSE06_MHz": -58.8, "VASP's_error_percent": {"HSE06": 5, "r²SCAN": 69, "PBEsol": 19}}, "VASP's_error_in_b_in_HSE06_percent": 2}}}, "about_the_shells": "No symmetry was imposed on the runs. The approximate point group has those of the crystal's operations that keep the nearby atoms within 0.07 Å (0.2 Å in a flexible network, if its bonds match), and the main spins and their couplings within 15%, in HSE06 or on a mesh if one was run. Spins and tensors are averaged over it, since the supercell and its k-point often have less symmetry than the defect. Where they split like nuclei by more than that, the group found is too low. A shell is the nuclei of one element that lie about as far from the defect's middle and whose principal values match within about 5% of the largest, by symmetry or by chance. Its values are their mean, and its place, neighbours and axis are those of one of them. Only the defect's own atoms, those with the most spin and the most strongly coupled are given, and none that lies nearly as close to the defect's image in the next cell. The values are for one frozen structure, whose spin can be gathered on fewer atoms than ESR finds. A real centre that hops or tunnels between like distortions shows their average, and one on another of the host's sites may differ.", "approximate_point_group": "C1", "shells": [{"nucleus": "²⁷Al", "count": 1, "role": "the defect's own and the one with the most spin in HSE06", "place_Å": "0.35 -0.05 -1.48", "neighbours": "3 O at 1.78 to 1.80 Å", "spin_on_each_atom": {"HSE06": 0.383, "DD-PBE0": 0.389, "r²SCAN": 0.385, "PBEsol": 0.341}, "spin_in_its_sphere_in_HSE06": {"s": 0.116, "p": 0.094, "d": 0.024}, "isotropic_a_MHz": {"HSE06": 1107, "DD-PBE0": 1109, "r²SCAN": 1094, "PBEsol": 1061}, "axial_b_MHz": {"HSE06": 39.7, "DD-PBE0": 41.0, "r²SCAN": 39.9, "PBEsol": 32.3}, "principal_values_in_HSE06_MHz": [1187, 1068, 1068], "axis_of_b_in_HSE06": "0.01 0.00 1.00", "quadrupole_coupling_eQVzz/h_MHz": {"HSE06": 5.08, "DD-PBE0": 4.56, "r²SCAN": 4.28, "PBEsol": 7.82}, "η_in_HSE06": 0.2}, {"nucleus": "³⁵Cl", "count": 1, "role": "the defect's own", "place_Å": "-0.33 1.36 0.91", "from_the_nearest_atom_with_the_most_spin_Å": 2.86, "neighbours": "3 Al at 2.13 to 2.28 Å", "spin_on_each_atom": {"HSE06": 0.0, "DD-PBE0": 0.0, "r²SCAN": 0.0, "PBEsol": 0.001}, "isotropic_a_MHz": {"HSE06": 2.32, "DD-PBE0": 1.88, "r²SCAN": 2.4, "PBEsol": 5.42}, "axial_b_MHz": {"HSE06": 0.16, "DD-PBE0": 0.15, "r²SCAN": 0.14, "PBEsol": 0.16}, "principal_values_in_HSE06_MHz": [2.64, 2.21, 2.12], "axis_of_b_in_HSE06": "-0.03 0.27 0.96", "quadrupole_coupling_eQVzz/h_MHz": {"HSE06": -17.6, "DD-PBE0": -17.6, "r²SCAN": -17.2, "PBEsol": -17.2}, "η_in_HSE06": 0.75}, {"nucleus": "³⁵Cl", "count": 1, "role": "the defect's own", "place_Å": "-0.38 -1.30 0.90", "from_the_nearest_atom_with_the_most_spin_Å": 2.79, "neighbours": "3 Al at 2.13 to 2.31 Å", "spin_on_each_atom": {"HSE06": 0.0, "DD-PBE0": 0.0, "r²SCAN": 0.0, "PBEsol": 0.001}, "isotropic_a_MHz": {"HSE06": 2.05, "DD-PBE0": 1.64, "r²SCAN": 2.08, "PBEsol": 4.97}, "axial_b_MHz": {"HSE06": 0.15, "DD-PBE0": 0.15, "r²SCAN": 0.13, "PBEsol": 0.16}, "principal_values_in_HSE06_MHz": [2.36, 1.93, 1.87], "axis_of_b_in_HSE06": "-0.17 -0.10 0.98", "quadrupole_coupling_eQVzz/h_MHz": {"HSE06": -14.0, "DD-PBE0": -14.0, "r²SCAN": -13.6, "PBEsol": -13.6}, "η_in_HSE06": 0.83}, {"nucleus": "²⁷Al", "count": 1, "place_Å": "0.37 -0.01 -4.11", "from_the_nearest_atom_with_the_most_spin_Å": 2.63, "neighbours": "6 O at 1.93 to 2.01 Å", "spin_on_each_atom": {"HSE06": 0.152, "DD-PBE0": 0.155, "r²SCAN": 0.151, "PBEsol": 0.137}, "spin_in_its_sphere_in_HSE06": {"s": 0.025, "p": 0.029, "d": 0.017}, "isotropic_a_MHz": {"HSE06": 240, "DD-PBE0": 238, "r²SCAN": 232, "PBEsol": 245}, "axial_b_MHz": {"HSE06": 15.9, "DD-PBE0": 16.3, "r²SCAN": 15.9, "PBEsol": 13.4}, "principal_values_in_HSE06_MHz": [272, 224, 224], "axis_of_b_in_HSE06": "-0.02 -0.01 1.00", "quadrupole_coupling_eQVzz/h_MHz": {"HSE06": -3.93, "DD-PBE0": -4.06, "r²SCAN": -4.03, "PBEsol": -3.2}, "η_in_HSE06": 0.1}, {"nucleus": "¹⁷O", "count": 1, "place_Å": "-0.63 -1.51 -3.40", "from_the_nearest_atom_with_the_most_spin_Å": 2.6, "neighbours": "4 Al at 1.84 to 1.97 Å", "spin_on_each_atom": {"HSE06": 0.099, "DD-PBE0": 0.1, "r²SCAN": 0.099, "PBEsol": 0.094}, "spin_in_its_sphere_in_HSE06": {"s": 0.014, "p": 0.054}, "isotropic_a_MHz": {"HSE06": -130, "DD-PBE0": -130, "r²SCAN": -134, "PBEsol": -129}, "core's_part_of_a_in_HSE06_MHz": 7.88, "axial_b_MHz": {"HSE06": -12.3, "DD-PBE0": -12.5, "r²SCAN": -12.4, "PBEsol": -11.0}, "principal_values_in_HSE06_MHz": [-155, -118, -118], "axis_of_b_in_HSE06": "0.49 0.77 0.41", "quadrupole_coupling_eQVzz/h_MHz": {"HSE06": 2.13, "DD-PBE0": 2.18, "r²SCAN": 2.01, "PBEsol": 1.79}, "η_in_HSE06": 0.47}, {"nucleus": "¹⁷O", "count": 1, "place_Å": "2.15 -0.12 -3.37", "from_the_nearest_atom_with_the_most_spin_Å": 2.61, "neighbours": "4 Al at 1.87 to 1.97 Å", "spin_on_each_atom": {"HSE06": 0.096, "DD-PBE0": 0.097, "r²SCAN": 0.096, "PBEsol": 0.091}, "spin_in_its_sphere_in_HSE06": {"s": 0.013, "p": 0.053}, "isotropic_a_MHz": {"HSE06": -122, "DD-PBE0": -122, "r²SCAN": -126, "PBEsol": -120}, "core's_part_of_a_in_HSE06_MHz": 7.79, "axial_b_MHz": {"HSE06": -12.0, "DD-PBE0": -12.2, "r²SCAN": -12.1, "PBEsol": -10.7}, "principal_values_in_HSE06_MHz": [-146, -110, -110], "axis_of_b_in_HSE06": "0.92 -0.03 -0.38", "quadrupole_coupling_eQVzz/h_MHz": {"HSE06": 2.19, "DD-PBE0": 2.23, "r²SCAN": 2.07, "PBEsol": 1.85}, "η_in_HSE06": 0.54}, {"nucleus": "¹⁷O", "count": 1, "place_Å": "-0.44 1.58 -3.39", "from_the_nearest_atom_with_the_most_spin_Å": 2.63, "neighbours": "4 Al at 1.84 to 1.97 Å", "spin_on_each_atom": {"HSE06": 0.095, "DD-PBE0": 0.096, "r²SCAN": 0.094, "PBEsol": 0.09}, "spin_in_its_sphere_in_HSE06": {"s": 0.013, "p": 0.051}, "isotropic_a_MHz": {"HSE06": -122, "DD-PBE0": -123, "r²SCAN": -126, "PBEsol": -122}, "core's_part_of_a_in_HSE06_MHz": 7.37, "axial_b_MHz": {"HSE06": -11.5, "DD-PBE0": -11.8, "r²SCAN": -11.6, "PBEsol": -10.3}, "principal_values_in_HSE06_MHz": [-145, -111, -111], "axis_of_b_in_HSE06": "-0.42 0.81 -0.40", "quadrupole_coupling_eQVzz/h_MHz": {"HSE06": 2.05, "DD-PBE0": 2.09, "r²SCAN": 1.93, "PBEsol": 1.72}, "η_in_HSE06": 0.47}, {"nucleus": "¹⁷O", "count": 1, "place_Å": "-1.43 0.09 -1.27", "from_the_nearest_atom_with_the_most_spin_Å": 1.8, "neighbours": "4 Al at 1.80 to 2.01 Å", "spin_on_each_atom": {"HSE06": 0.038, "DD-PBE0": 0.037, "r²SCAN": 0.036, "PBEsol": 0.038}, "spin_in_its_sphere_in_HSE06": {"s": 0.006, "p": 0.021}, "isotropic_a_MHz": {"HSE06": -58.3, "DD-PBE0": -56.7, "r²SCAN": -57.6, "PBEsol": -66.3}, "core's_part_of_a_in_HSE06_MHz": 2.98, "axial_b_MHz": {"HSE06": -5.31, "DD-PBE0": -5.36, "r²SCAN": -5.17, "PBEsol": -4.86}, "principal_values_in_HSE06_MHz": [-68.9, -53.1, -52.8], "axis_of_b_in_HSE06": "0.86 -0.03 -0.52", "quadrupole_coupling_eQVzz/h_MHz": {"HSE06": -1.62, "DD-PBE0": -1.63, "r²SCAN": -1.6, "PBEsol": -1.53}, "η_in_HSE06": 0.95}], "agreement_between_methods": {"about": "Each is against HSE06. The overlap is 1 − Σ|s − s′|/Σ(|s| + |s′|) over all atoms, and is 1 where their spins are the same. The counts and the mean are over the shells above that have a principal value of 5 MHz or more in HSE06, and the mean is of the changes' sizes, in the principal value whose axis lies nearest to that of HSE06's largest.", "DD-PBE0": {"overlap_of_the_atoms'_spins": 0.99, "shells_with_the_same_sign_of_a": "6 of 6", "same_strongest_shell": true, "mean_change_in_the_largest_principal_value_percent": 1}, "r²SCAN": {"overlap_of_the_atoms'_spins": 0.99, "shells_with_the_same_sign_of_a": "6 of 6", "same_strongest_shell": true, "mean_change_in_the_largest_principal_value_percent": 2}, "PBEsol": {"overlap_of_the_atoms'_spins": 0.93, "shells_with_the_same_sign_of_a": "6 of 6", "same_strongest_shell": true, "mean_change_in_the_largest_principal_value_percent": 4}}, "host_crystal": {"space_group": "R-3c", "primitive_cell_Å": ["-4.7596 0.0000 0.0000", "2.3798 -4.1219 0.0000", "-2.3798 1.3740 4.3321"], "supercell_matrix": [[-2, -3, -1], [0, 2, -1], [3, 0, -1]], "nearest_image_Å": 12.7}, "run_times": ["a rough start in PBEsol or PBEsol+U, an HSE06 relaxation, and the couplings in HSE06 and then in the three other methods, in VASP (190 atoms): 3,380 s on 16 vCPUs (AMD EPYC)."]}